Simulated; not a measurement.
{"formula": "Zn2Ge2AsP3", "space_group": "C2", "property": "doping limits", "method": {"name": "r²SCAN supercells of the charged native defects, at one k-point, corrected for their size, and set against HSE06's band edges", "program": "VASP 6.6.1, with our DFT code for the band edges and the permittivity, and pydefect 0.10.1 for the correction", "known_error": "Where two crystals' limits differed by 0.75 eV or more, the one with the lower value had reached the higher measured carrier density in 26 of 26 p-type pairs, mostly against three oxides, and 36 of 47 n-type ones, and in wide gaps the limits can be too hopeful by 0.7 eV or more."}, "notes": ["The limits are from vacancies of Zn, Ge, As and P; interstitial Zn, Ge, As and P; the antisites P on Zn, P on Ge, As on Zn, As on Ge, Zn on P, Zn on As, Ge on Zn, Zn on Ge, Ge on P and Ge on As. Net charges are in brackets, with any spin. With its electrons paired, each is taken at its usual charges, or, if it has none, at growing charges of both signs, up to one that is too great for it, and beyond 4 only as far as its ions' full charges lead. Unpaired electrons are tried where one of those states has a level for them. A listed state needn't be the defect's stable one anywhere in the gap, and at a high charge may include carriers that the host traps beside it. The supercell has 48 atoms, and its images lie 10.2 Å apart. There, at one mean-value k-point, away from Γ, VASP relaxed 132 defect structures with PBEsol, and then, with r²SCAN, each defect's best at each charge that it held. A relaxation stops, often at its first step in the second functional, once it is predicted to gain under 4 meV more in the first or 8 meV in the second, and that gain is counted. One that runs out of steps may have up to 50 meV left. The size correction (after Kumagai and Oba) uses a static permittivity of 12.6 to 13.0 by axis.", "A limit is the Fermi level at which the first of these native defects costs nothing, and says nothing of whether a dopant dissolves or is shallow.", "The remaining notes are on the crystal's structure and ground state.", "The gap in r²SCAN is typically 20 to 30% too narrow, by our tests."], "structure": {"cell": {"a": 12.142, "b": 5.493, "c": 5.511, "beta": 116.76}, "sites": [["Zn", "4c", 0.1291, 0, 0.8699], ["Ge", "4c", 0.1263, 0.5134, 0.381], ["As", "2a", 0, 0.2564, 0], ["P", "2b", 0, 0.7553, 0.5], ["P", "4c", 0.2501, 0.2594, 0.7441]], "relaxed_in": "r²SCAN", "starting_structure": "a calculated one from the Open Quantum Materials Database"}, "values": {"host_band_gap_eV": 1.8, "p_type_limit_above_valence_band_eV": -0.2, "n_type_limit_below_conduction_band_eV": 0.49, "growth_for_these_limits": "the best for each doping"}, "ground_state": {"method": "r²SCAN", "program": "our DFT code", "energy_above_hull_meV_per_atom": 4, "magnetic_order": "none"}, "notes_on_the_results": {"notes": ["Aligned by the mean electrostatic potential, HSE06's valence-band top lies 0.26 eV below r²SCAN's, and its conduction-band bottom 0.18 eV above r²SCAN's, whose gap is 1.36 eV with the supercell's settings. The chemical potentials are bounded by the crystal's competing phases, calculated in our DFT code with r²SCAN at 0 K. Any lower form of its own formula is ignored. These energies put the crystal 4 meV per atom above its competing phases of other formulas, which is within the functional's error, so it is taken as level with them, which narrows the chemical potentials' range or fixes them.", "p-type limit: −0.20 eV, counted from the valence-band top into the gap, and so inside the band. Only with the Fermi level there would Ge on Zn (2+) cost nothing. By HSE06's edges that is too near the edge to tell whether p-type doping is hindered. This is with chemical potentials, counted from the elements at 0 K, of −0.19 eV for Zn, −0.17 eV for Ge, −0.28 eV for As and −0.40 eV for P, in equilibrium with solid ZnGeAs₂ from the Materials Project, solid ZnGeP₂ from the Materials Project, solid ZnP₂ from the Materials Project and solid Zn₃P₂ from the Materials Project.", "In that growth, with the Fermi level at the valence-band top, the formation energies, in the order in which the donors would pin it, are 0.40 eV for Ge on Zn (2+), 0.41 eV for P on Ge (+), 1.17 eV for interstitial Zn (2+), 0.58 eV for As on Ge (+), 2.00 eV for Zn on P (3+), 2.04 eV for As on Zn (3+), 2.06 eV for P on Zn (3+), 1.66 eV for Zn on P (2+, spin 1/2), 2.84 eV for Zn on As (3+), 1.93 eV for As on Zn (2+, spin 1/2), 2.17 eV for P on Zn (2+, spin 1/2), 1.11 eV for Zn on As (+), 2.26 eV for Zn on As (2+, spin 1/2), 4.55 eV for interstitial Ge (4+), 3.65 eV for interstitial P (3+), 3.79 eV for interstitial As (3+), 1.29 eV for the P vacancy (+), 1.29 eV for Zn on P (+), 2.81 eV for interstitial Ge (2+), 1.41 eV for Ge on Zn (+, spin 1/2), 3.17 eV for interstitial P (2+, spin 1/2), 3.49 eV for interstitial As (2+, spin 1/2), 2.08 eV for interstitial Zn (+, spin 1/2), 2.12 eV for the As vacancy (+), 2.22 eV for As on Zn (+), 2.57 eV for P on Zn (+), 2.98 eV for interstitial P (+), 3.12 eV for interstitial As (+) and 3.83 eV for interstitial Ge (+, spin 1/2). Where a defect costs more at a greater charge, by these energies it never takes that charge with the Fermi level in the gap. Ge on Zn (2+) has 3 P at 2.37 Å and 1 As at 2.44 Å, where Zn had 3 P at 2.36 Å and 1 As at 2.44 Å.", "n-type limit: 0.49 eV, counted from the conduction-band bottom into the gap. With the Fermi level there, Zn on Ge (2−) costs nothing. This is with chemical potentials, counted from the elements at 0 K, of −0.72 eV for Zn, −0.05 eV for Ge, −0.07 eV for As and −0.19 eV for P, in equilibrium with solid ZnGeAs₂ from the Materials Project, solid ZnGeP₂ from the Materials Project, solid GeAs₂ from the Materials Project and solid GeAs from the Materials Project.", "In that growth, with the Fermi level at the conduction-band bottom, the formation energies, in the order in which the acceptors would pin it, are −0.98 eV for Zn on Ge (2−), −0.31 eV for the Zn vacancy (2−), −0.03 eV for Ge on As (−), 0.01 eV for Ge on P (−), 0.79 eV for the Ge vacancy (4−), 1.00 eV for the Ge vacancy (3−, spin 1/2), 1.13 eV for the P vacancy (3−), 1.29 eV for the As vacancy (3−), 1.09 eV for the P vacancy (2−, spin 1/2), 2.22 eV for Zn on As (3−), 2.25 eV for Zn on P (3−), 1.67 eV for Zn on As (2−, spin 1/2), 1.69 eV for Zn on P (2−, spin 1/2), 0.93 eV for the As vacancy (−), 0.99 eV for the P vacancy (−), 4.81 eV for interstitial As (3−), 4.94 eV for interstitial P (3−), 1.82 eV for Zn on P (−), 1.82 eV for Zn on As (−), 4.65 eV for interstitial P (2−, spin 1/2), 4.71 eV for interstitial As (2−, spin 1/2), 2.47 eV for interstitial P (−) and 2.83 eV for interstitial As (−). Where a defect costs more at a greater charge, by these energies it never takes that charge with the Fermi level in the gap. Zn on Ge (2−) has 3 P at 2.34 Å and 1 As at 2.42 Å, where Ge had 3 P at 2.34 Å and 1 As at 2.42 Å.", "The P vacancy (3+), the P vacancy (2+), the As vacancy (3+), the As vacancy (2+), interstitial Ge (3+), Zn on P (5+), Zn on P (4+), Zn on As (5+) and Zn on As (4+) are left out, since each doesn't hold that charge here, and takes electrons from the valence band or from distant atoms. The As vacancy (2−) is left out, since it doesn't hold that charge here, and gives electrons to the conduction band or to distant atoms. Whether a defect holds a charge was tested only in PBEsol or r²SCAN, so a state that is left out might be held with the Fermi level between r²SCAN's band edge and HSE06's. The p-type limit lies beyond r²SCAN's own band edge, so such a state could pin the Fermi level sooner. A hole or an electron in a wide orbital that is made of a band's own states is taken to move with that band's edge from r²SCAN to HSE06. The formation energies above include that change, which is 0.52 eV for the As vacancy (+), 0.52 eV for interstitial Ge (4+), 0.52 eV for Zn on P (3+), 0.26 eV for Zn on P (2+, spin 1/2), 0.52 eV for Zn on As (3+), 0.26 eV for Zn on As (2+, spin 1/2), 0.35 eV for Zn on P (3−) and 0.35 eV for Zn on As (3−)."]}, "run_times": {"this_property": ["Our DFT code, r²SCAN single point (8 atoms, 60 k-points): 5 s on 4 vCPUs (AMD EPYC 9R45).", "Our DFT code, HSE06 single point with band energies (8 atoms, 5×5×5 k-mesh, bands at 4 k-points): 97 s on 16 vCPUs (AMD EPYC).", "Our DFT code, r²SCAN single point with band energies (8 atoms, 128 k-points, bands at 4 k-points): 7 s on 4 vCPUs (AMD EPYC 9R45).", "Our DFT code, r²SCAN DFPT Γ-point phonons, permittivity and Born charges with their ground state (8 atoms, 96 k-points, 384-point k-mesh for the density and further k-points of its own for the field's response): 97 s on 16 vCPUs (AMD EPYC).", "pydefect, finite-size charge corrections, 186 runs: 2 to 3 s each on 4 vCPUs (AMD EPYC), summing to 6.4 min.", "Its runs, timed or not, include those on the perfect crystal, and any on an element, but not those behind its hull of competing phases."]}}